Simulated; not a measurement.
{"formula": "K3Nd3US8", "space_group": "R-3m", "property": "relaxed structure and formation energy", "method": {"name": "r²SCAN+rVV10", "program": "Our DFT code, and our DFT code for spin–orbit coupling", "known_error": "On compounds of Pa to Cm in our tests, with or without rVV10, it missed over 50 measured formation enthalpies by 0.07 to 0.08 eV per atom and 147 volumes by 2.2% on average. Its competing phases and elements may have used any of our builds. Put on one zero, their energies agreed within 0.13 meV per atom in nine of ten, but about one magnetic run in fifty ended in another state."}, "notes": ["A learned potential took the relaxation's first steps, and DFT finished it. No distortion of lower symmetry was looked for, except any that an order of spins or orbitals brings, so the crystal may be unstable against one.", "The values with spin–orbit coupling rest on a further run, with no atom moved and the spins started along c. All the others leave it out. With Pa to Cm we haven't tested the coupling's effect on the formation energy against measurement, and it can differ much between functionals and between programs.", "The hull is built from a list of measured and predicted phases of these elements, in the same method. Most of those were relaxed by a learned potential and then loosely by DFT, which in a few left the potential's cell as it was.", "A label such as S1 counts that element's sites, in the structure's order.", "The formation energy is relative to bcc K, double hcp Nd, α-U and orthorhombic S₈.", "Our list of phases has no other structure of this formula, so none was compared.", "Nd is calculated as trivalent, with its 4f electrons held in the core, so their moment and levels are left out. Its PAW file is pslibrary's, regenerated with an added f projector that was set by agreement with VASP.", "A partly filled 5f shell has several states in r²SCAN, and a calculation can end in one that is up to 0.1 eV per atom above the lowest, with another gap and another ranking of the magnetic orders.", "The moments on uranium are the spins alone, without the orbital moment, which opposes the spin and is usually as large or larger. The real moments on uranium, and their order, may be quite different, or they may vanish.", "Uranium has no stable isotope, so this crystal is radioactive.", "Its gap is called direct or indirect in the zone of the magnetic cell, which is twice as large as the crystal's primitive cell and folds its bands. r²SCAN puts the filled 5f levels of uranium too high and the empty ones too low, so the real gap may be much wider than r²SCAN's.", "r²SCAN+rVV10 can choose the wrong magnetic order, or give one to a crystal that really has none."], "caution": "Some of these results are doubtful; see the notes after them.", "structure": {"cell": {"a": 8.278, "c": 22.02}, "sites": [["K", "9d", 0.5, 0, 0.5], ["Nd", "9e", 0.5, 0, 0], ["U", "3a", 0, 0, 0], ["S", "6c", 0, 0, 0.2632], ["S", "18h", 0.1602, 0.8398, 0.067]], "relaxed_in": "r²SCAN+rVV10", "before_relaxation": {"source": "a calculated one from the Alexandria database", "space_group": "R-3m", "cell": {"a": 8.305, "c": 22.464}, "sites": [["K", "9d", 0.5, 0, 0.5], ["Nd", "9e", 0.5, 0, 0], ["U", "3a", 0, 0, 0], ["S", "6c", 0, 0, 0.2643], ["S", "18h", 0.159, 0.841, 0.0655]]}}, "values": {"formation_energy_eV_per_atom": -2.06, "energy_above_hull_meV_per_atom": 30, "band_gap_eV": 0.76, "gap_is_direct": false, "least_direct_gap_eV": 0.78, "density_g_per_cm3": 3.98, "volume_Å3_per_atom": 29.04, "magnetic_order_without_4f_moments": "antiferromagnetic", "kind_of_order_is_decided_in_this_method": true, "net_moment_without_4f_moments_μB_per_formula_unit": 0.0, "formation_energy_with_spin_orbit_eV_per_atom": -2.063, "band_gap_with_spin_orbit_eV": 0.77, "dimensions_of_bonding": 3, "is_polar": false, "nearest_neighbours_Å": {"U–S": 2.73, "Nd–S": 2.84, "K–S": 3.2}, "neighbours": {"K": "6 S (2 at 3.20 and 4 at 3.21 Å) [KS₆ octahedron, angles 77 to 103°]", "Nd": "6 S (2 at 2.84 and 4 at 2.85 Å) [NdS₆ octahedron, angles 82 to 98°]", "U": "6 S at 2.73 Å [US₆ octahedron, angles 86 to 94°]", "S1": "3 Nd at 2.84 Å and 3 K at 3.20 Å", "S2": "1 U at 2.73 Å, 2 Nd at 2.85 Å and 2 K at 3.21 Å"}, "lowest_mixture_of_other_formulas": [{"formula": "KNdS2", "space_group": "R-3m", "share_of_atoms": 0.533, "formation_energy_eV_per_atom": -2.15, "structure_is_from": "the Materials Project"}, {"formula": "Nd2US5", "space_group": "Pnma", "share_of_atoms": 0.267, "formation_energy_eV_per_atom": -2.227, "structure_is_from": "the Materials Project"}, {"formula": "K2US3", "space_group": "C2/m", "share_of_atoms": 0.2, "formation_energy_eV_per_atom": -1.746, "structure_is_by_analogy": true}], "energy_above_that_mixture_meV_per_atom": 30}, "notes_on_the_results": {"notes": ["The earlier builds can't add it with PAW files that hold 4f electrons in the core. The runs started from the ground state's moments, but not from its filling of the f orbitals, and may have ended in another. The two runs' gaps are 0.86 eV with the coupling and 0.86 eV without it, and the gap that is given adds that change to the ground state's own. The run with the coupling was started afresh, and also from the state without it. They ended up to 0.8 meV per atom apart, and the lowest is given, though there may be lower states. That one has probably filled other f orbitals than the run without the coupling, so its changes include that. The spins' common axis was held where it started, and another may be lower in energy.", "Through its 6 S, Nd shares edges with 4 Nd and 2 U. Through its 6 S, U shares edges with 6 Nd. That count leaves out K.", "Formation energies here have false steps from one lanthanide to the next. The energy above the hull mostly cancels these steps. These calculations overstate the lanthanides' contraction. In our r²SCAN tests against measured cells, insulators' volumes were typically 2% too large with Pr or Nd and 1 to 2% too small with Dy to Tm, against 0.5% too large with Y, La or Lu.", "In its magnetic order, a distortion shifts atoms by up to 0.01 Å, which is averaged out in the structure that is given."]}, "run_times": {"relaxation_and_ground_state": ["The learned potential PET-OMat, first guess at the structure, which DFT may not use (15 atoms): 14 s on 4 vCPUs (AMD EPYC).", "Our DFT code, r²SCAN+rVV10 single point, 2 runs (15 atoms, spin-polarised): 45 s (3×3×3 k-mesh, light settings) and 69 s (25 k-points) on 4 vCPUs (Intel Xeon).", "Our DFT code, r²SCAN+rVV10 single point, 5 runs (spin-polarised): from 19 s (15 atoms, 108 k-points, light settings) to 52 s (15 atoms, 6×6×6 k-mesh) on 16 vCPUs (Intel Xeon), summing to 2.5 min.", "Our DFT code, r²SCAN+rVV10 relaxation, 4 runs (spin-polarised): from 1.8 min (15 atoms, 108 k-points, 6 steps) to 9.6 min (30 atoms, 48 k-points, 5 steps) on 16 vCPUs (Intel Xeon), summing to 23 min.", "Our DFT code, r²SCAN+rVV10 single point (15 atoms, 108 k-points, light settings): 24 s on 4 vCPUs (Intel Xeon).", "Our DFT code, r²SCAN+rVV10 single point, 8 runs (spin-polarised): from 9 s (15 atoms, 3×3×3 k-mesh, light settings) to 78 s (30 atoms, 54 k-points, light settings) on 16 vCPUs (Intel Xeon), summing to 5.6 min.", "Our DFT code, r²SCAN+rVV10 single point with band energies, 2 runs (30 atoms, 48 k-points, spin-polarised): 2.1 min (bands at 66 k-points) and 2.4 min (bands at 54 k-points) on 16 vCPUs (Intel Xeon).", "Our DFT code, r²SCAN+rVV10 single point with band energies (30 atoms, 18 k-points, bands at 12 k-points, spin-polarised): 54 s on 16 vCPUs (Intel Xeon).", "Our DFT code, r²SCAN+rVV10+SOC single point with band energies, 2 runs (30 atoms, 18 k-points, bands at 12 k-points, with a search for the band edges over many further k-points): 2.7 min (after an SCF without the coupling) and 6.8 min on 16 vCPUs (Intel Xeon).", "Together these used 12 vCPU-hours."]}}